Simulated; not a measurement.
{"formula": "Ag2MnPuO6", "space_group": "R-3", "property": "relaxed structure and formation energy", "method": {"name": "r²SCAN", "program": "dft", "known_error": "On compounds of Pa to Cm in our tests, with or without rVV10, it missed over 50 measured formation enthalpies by 0.07 to 0.08 eV per atom and 147 volumes by 2.2% on average."}, "notes": ["A learned potential took the relaxation's first steps, and DFT finished it. No distortion of lower symmetry was looked for, except any that an order of spins or orbitals brings, so the crystal may be unstable against one.", "The values with spin–orbit coupling rest on a further run, with no atom moved and the spins started along c. All the others leave it out. With Pa to Cm we haven't tested the coupling's effect on the formation energy against measurement, and it can differ much between functionals and between programs.", "The hull is built from a list of measured and predicted phases of these elements, in the same method. Most of those were relaxed by a learned potential and then loosely by DFT, which in a few left the potential's cell as it was.", "In our tests the cohesive energies of 22 transition metals missed by 0.4 eV per atom on average, and a compound carries its elements' errors in proportion.", "In our tests the cohesive energies of Th to Cm missed by up to 1 eV per atom.", "The density takes Pu's mass number as 244.", "Through its 9 O, Ag shares faces with 1 Mn and 1 Pu, edges with 6 Ag, 3 Mn and 3 Pu, and corners with 6 Ag. Through its 6 O, Mn shares faces with 2 Ag, edges with 6 Ag, and corners with 6 Pu. Through its 6 O, Pu shares faces with 2 Ag, edges with 6 Ag, and corners with 6 Mn.", "Our list of phases has no other structure of this formula, so none was compared.", "A partly filled 5f shell has several states in r²SCAN, and a calculation can end in one that is up to 0.1 eV per atom above the lowest, with another gap and another ranking of the magnetic orders.", "The moments on plutonium are the spins alone, without the orbital moment, which opposes the spin and is usually as large or larger. The real moments on plutonium, and their order, may be quite different, or they may vanish.", "Plutonium has no stable isotope, so this crystal is radioactive.", "Its two gaps alone don't show whether spin–orbit coupling has inverted the bands.", "With spin–orbit coupling a gap in r²SCAN is usually too narrow, unless the bands are inverted, so it needn't be nearer the real one than the gap without.", "r²SCAN can choose the wrong magnetic order, or give one to a crystal that really has none."], "structure": {"cell": {"a": 5.47, "c": 13.715}, "sites": [["Ag", "6c", 0, 0, 0.25], ["Mn", "3a", 0, 0, 0], ["Pu", "3b", 0, 0, 0.5], ["O", "18f", 0.0169, 0.4288, 0.7461]], "relaxed_in": "r²SCAN", "before_relaxation": {"source": "a calculated one from the Alexandria database", "space_group": "P-1", "cell": {"a": 5.504, "b": 5.63, "c": 5.641, "alpha": 61.26, "beta": 89.92, "gamma": 61.51}, "sites": [["Ag", "2i", 0.2388, 0.497, 0.7583], ["Mn", "1a", 0, 0, 0], ["Pu", "1f", 0.5, 0, 0.5], ["O", "2i", 0.1559, 0.0822, 0.2428], ["O", "2i", 0.2464, 0.0808, 0.7632], ["O", "2i", 0.3561, 0.4576, 0.2687]]}}, "values": {"formation_energy_eV_per_atom": -1.643, "energy_above_hull_meV_per_atom": 101, "cohesive_energy_eV_per_atom": 4.57, "band_gap_eV": 0.27, "gap_is_direct": false, "least_direct_gap_eV": 0.29, "density_g_per_cm3": 8.56, "volume_Å3_per_atom": 11.85, "magnetic_order": "ferromagnetic", "kind_of_order_is_decided_in_this_method": true, "net_moment_μB_per_formula_unit": 5.0, "formation_energy_with_spin_orbit_eV_per_atom": -1.682, "band_gap_with_spin_orbit_eV": 0.08, "dimensions_of_bonding": 3, "is_polar": false, "nearest_neighbours_Å": {"Mn–O": 1.9, "Pu–O": 2.09, "Ag–O": 2.3}, "neighbours": {"Ag": "9 O (3 at 2.30, 3 at 2.81 and 3 at 2.82 Å) [3 more O at 3.17 Å]", "Mn": "6 O at 1.90 Å [MnO₆ octahedron]", "Pu": "6 O at 2.09 Å [PuO₆ octahedron]", "O": "1 Mn at 1.90 Å, 1 Pu at 2.09 Å and 3 Ag (1 at 2.30, 1 at 2.81 and 1 at 2.82 Å)"}, "shortest_distances_of_other_pairs_Å": {"Ag–Pu": 3.36, "Ag–Mn": 3.36, "Ag–Ag": 3.9, "Mn–Pu": 3.9}, "lowest_mixture_of_other_formulas": [{"formula": "Ag4Mn3O8", "space_group": "R32", "share_of_atoms": 0.5, "formation_energy_eV_per_atom": -1.293, "structure_is_from": "the Materials Project"}, {"formula": "PuO2", "space_group": "Fm-3m", "share_of_atoms": 0.3, "formation_energy_eV_per_atom": -3.581, "structure_is_from": "the Materials Project"}, {"formula": "AgO", "space_group": "P2_1/c", "share_of_atoms": 0.133, "formation_energy_eV_per_atom": -0.156, "structure_is_from": "the Materials Project"}, {"formula": "O2", "space_group": "C2/m", "share_of_atoms": 0.067, "formation_energy_eV_per_atom": -0.028, "structure_is_from": "the Materials Project"}], "energy_above_that_mixture_meV_per_atom": 101}, "notes_on_the_results": {"notes": ["The crystal's relaxation began in space group P-1 with 10 atoms in the primitive cell, and ended within 0.03 Å of the higher symmetry of space group R-3.", "The formation energy is relative to fcc Ag, antiferromagnetic δ-Mn (lower in r²SCAN than its usual form), distorted δ-Pu (not its usual form, antiferromagnetic in r²SCAN, unlike the real metal) and O₂ molecules.", "The band gap is indirect, from the zone-boundary point k = (0, 0.5, 1) to a point near k = (0.12, 0.03, 1.28). Both edges of the gap belong to the majority spin. The least direct gap within one spin lies at the zone-boundary point k = (0, 0, 1.5). r²SCAN puts the filled 5f levels of plutonium too high and the empty ones too low, so the real gap may be much wider than r²SCAN's, as it was by 1.5 to 2 eV in our tests of three dioxides. Here k is in the reciprocal axes of the conventional cell."]}, "run_times": {"relaxation_and_ground_state": ["The learned potential PET-OMat, first guess at the structure, which DFT may not use (10 atoms): 13 s on 4 vCPUs (Intel Xeon).", "r²SCAN single point, 11 runs: from 21 s (10 atoms, 100 k-points, light settings) to 75 s (20 atoms, 64 k-points, spin-polarised, light settings) on 4 vCPUs (Intel Xeon), summing to 7.8 min.", "r²SCAN single point, 39 runs (spin-polarised): from 10 s (10 atoms, 150 k-points, light settings) to 3.2 min (40 atoms, 128 k-points) on 16 vCPUs, summing to 29 min.", "r²SCAN relaxation, 6 runs (spin-polarised): from 2.5 min (20 atoms, 90 k-points, 2 steps) to 12 min (40 atoms, 48 k-points, 14 steps) on 16 vCPUs, summing to 34 min.", "r²SCAN single point with band energies, 3 runs (10 atoms, 8×8×8 k-mesh, spin-polarised): from 26 s (bands at 15 k-points) to 36 s (bands at 25 k-points) on 16 vCPUs (Intel Xeon), summing to 89 s.", "r²SCAN single point with band energies (10 atoms, 100 k-points, bands at 16 k-points, spin-polarised): 43 s on 4 vCPUs (Intel Xeon).", "r²SCAN+SOC single point with band energies, 2 runs (10 atoms, 100 k-points): 31 s (bands at 16 k-points) and 64 s (with a search for the band edges over many further k-points) on 16 vCPUs (Intel Xeon).", "Together these used 18 vCPU-hours."]}}